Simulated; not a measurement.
{"formula": "ZrBr2Cl6", "space_group": "C2/c", "property": "orbital make-up of the electronic states", "method": {"name": "r²SCAN+rVV10, with Löwdin's projections of the states", "program": "our DFT code", "known_error": "In our tests on 61 crystals, our DFT code and VASP agreed within 0.05 eV on a centre and 1 point on a share nine times in ten, but another choice of orbitals often changes a share by 10 to 60% of itself, and typically moves a centre by 0.1 eV, or by 0.3 for an early metal's d and 0.7 for a metal's p."}, "notes": ["Our DFT code projects the states on free atoms' orbitals, made orthogonal by Löwdin's method, and our own script averages over energy, so counts and shares are approximate.", "A shell's centre is the mean energy of the middle 80% of its filled states, over all its element's atoms, and its marks are the means around their 10% and 90% points. Its count includes its share of the bonds, so a formally empty shell has one too.", "Energies are from the valence-band top, and states are counted down to −17 eV. A shell may have gaps between its marks, so its centre is a mean and needn't be a level. Weight in a distant band can pull a mark far out, and the centre too.", "The shares of the highest filled and the lowest empty state are means over any states that are degenerate with them. Those within 0.3 eV can differ, since a flatter band nearby can outweigh that state.", "The rest of the states lies in shells that aren't named, such as most elements' outer s, or in no orbital, as between the atoms. Most metals' empty p shells aren't projected on, so their neighbours' counts and shares take in part of that weight.", "These states are calculated without spin–orbit coupling, which would split Br 4p.", "The remaining notes are on the crystal's structure and ground state.", "The gap of a halide in r²SCAN+rVV10 is typically 25 to 35% too narrow, by our tests."], "values": {"filled_shells": {"Zr 4d": {"electrons_per_atom": 2.4, "centre_eV": null, "lower_mark_eV": null, "upper_mark_eV": -2.3}, "Br 4p": {"electrons_per_atom": 4.9, "centre_eV": -1.94, "lower_mark_eV": -5.6, "upper_mark_eV": -0.3}, "Cl 3p": {"electrons_per_atom": 5.3, "centre_eV": -2.8, "lower_mark_eV": -4.7, "upper_mark_eV": -1.4}}, "shares_within_0.3_eV_of_the_valence_band_top_percent": {"Br 4p": 66, "Cl 3p": 33}, "shares_within_0.3_eV_of_the_conduction_band_bottom_percent": {"Br 4p": 36, "Cl 3p": 34, "Zr 4d": 24, "the rest": 5}, "shares_of_the_highest_filled_state_percent": {"Br 4p": 63, "Cl 3p": 36}, "shares_of_the_lowest_empty_state_percent": {"Br 4p": 40, "Cl 3p": 34, "Zr 4d": 20, "the rest": 6}}, "structure": {"cell": {"a": 14.327, "b": 11.946, "c": 6.844, "beta": 115.12}, "sites": [["Zr", "4e", 0, 0.0922, 0.25], ["Br", "8f", 0.1338, 0.4996, 0.5007], ["Cl", "8f", 0.0989, 0.0716, 0.6572], ["Cl", "8f", 0.1239, 0.2181, 0.2496], ["Cl", "8f", 0.1338, 0.3611, 0.7555]], "relaxed_in": "r²SCAN+rVV10", "starting_structure": "a calculated one from the Alexandria database"}, "ground_state": {"method": "r²SCAN+rVV10", "program": "our DFT code", "energy_above_hull_meV_per_atom": 38, "magnetic_order": "none"}, "notes_on_the_results": {"notes": ["Part of Zr 4d lies far down, among the s bands, which pull its lower mark down to −12.5 eV, and can pull its centre too, which comes out at −4.20 eV, so neither is given as a value."]}, "run_times": {"this_property": ["Our DFT code, r²SCAN+rVV10 single point with density of states (18 atoms, 36 k-points, 441-point k-mesh for the density of states): 58 s on 16 vCPUs (Intel Xeon)."]}}